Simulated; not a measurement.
{"formula": "CuCdCl4·4H2O", "space_group": "P-1", "property": "electric field gradients and quadrupole couplings", "method": {"name": "r²SCAN+U+rVV10 (U = 3 eV on Cu)", "program": "dft", "known_error": "In our tests on 74 crystals, none a known magnet or with a U, 83 quadrupole couplings lay typically 10% from the measured ones, but small ones can be far off, and in four salts with nearly degenerate d orbitals Fe's Mössbauer splittings were mostly 1.6 to 3 times too large."}, "notes": ["The gradients are for atoms at rest. Vzz is the tensor's principal value of largest size. A coupling is the size of eQVzz/h, for the isotope's tabulated quadrupole moment Q (Stone, IAEA, INDC(NDS)-0833, 2021). A site's number counts its element's sites in the structure's order.", "The gradients are those of the magnetic state, whose order, uneven filling of the orbitals or slight distortion can give a site a gradient or an asymmetry that the structure's symmetry forbids. Where it makes a site's atoms differ, the largest is given. An NQR line leaves out the hyperfine field of that order, which would split it.", "Our tests had no ²H. Where water or a CH₃, NH₃ or NH₄ group turns, a measured coupling is an average, and can be far smaller.", "The remaining notes are on the crystal's structure and ground state.", "In our tests on ten oxides and oxychlorides of divalent Cu, the gap in r²SCAN with a U missed measured ones by 0.4 eV on average, and was from 1.0 too narrow to 0.4 too wide.", "r²SCAN+U+rVV10 can choose the wrong magnetic order, or give one to a crystal that really has none."], "caution": "Some of these results are doubtful; see the notes after them.", "structure": {"cell": {"a": 3.854, "b": 6.957, "c": 8.572, "alpha": 88.07, "beta": 83.41, "gamma": 74.74}, "sites": [["Cu", "1a", 0, 0, 0], ["Cd", "1f", 0.5, 0, 0.5], ["O", "2i", 0.1294, 0.7186, 0.9548], ["O", "2i", 0.2676, 0.4943, 0.2092], ["H", "2i", 0.1091, 0.4101, 0.245], ["H", "2i", 0.1539, 0.64, 0.0538], ["H", "2i", 0.3546, 0.6635, 0.8853], ["H", "2i", 0.278, 0.5692, 0.302], ["Cl", "2i", 0.1276, 0.7371, 0.5304], ["Cl", "2i", 0.4378, 0.0601, 0.8066]], "relaxed_in": "r²SCAN+U+rVV10 (U = 3 eV on Cu)", "starting_structure": "a measured one from the Crystallography Open Database"}, "values": {"sites": {"Cu": {"Vzz_1e21_V_per_m2": -15.0, "asymmetry": 0.5, "Vzz_axis": "at 88° to its shortest bond (to O)", "isotope": "63Cu", "quadrupole_coupling_size_MHz": 79.9, "highest_NQR_line_MHz": 41.5}, "Cd": {"Vzz_1e21_V_per_m2": -3.14, "asymmetry": 0.39}, "O1": {"Vzz_1e21_V_per_m2": -11.9, "asymmetry": 0.58, "isotope": "17O", "quadrupole_coupling_size_MHz": 7.35, "highest_NQR_line_MHz": 2.08}, "O2": {"Vzz_1e21_V_per_m2": -13.5, "asymmetry": 0.8, "isotope": "17O", "quadrupole_coupling_size_MHz": 8.34, "highest_NQR_line_MHz": 2.28}, "H1": {"Vzz_1e21_V_per_m2": 3.93, "asymmetry": 0.09, "isotope": "2H", "quadrupole_coupling_size_MHz": 0.272, "highest_NQR_line_MHz": 0.21}, "H2": {"Vzz_1e21_V_per_m2": 2.87, "asymmetry": 0.13, "isotope": "2H", "quadrupole_coupling_size_MHz": 0.198, "highest_NQR_line_MHz": 0.155}, "H3": {"Vzz_1e21_V_per_m2": 3.09, "asymmetry": 0.11, "isotope": "2H", "quadrupole_coupling_size_MHz": 0.213, "highest_NQR_line_MHz": 0.166}, "H4": {"Vzz_1e21_V_per_m2": 3.73, "asymmetry": 0.11, "isotope": "2H", "quadrupole_coupling_size_MHz": 0.258, "highest_NQR_line_MHz": 0.201}, "Cl1": {"Vzz_1e21_V_per_m2": -5.31, "asymmetry": 0.65, "isotope": "35Cl", "quadrupole_coupling_size_MHz": 10.5, "highest_NQR_line_MHz": 5.59}, "Cl2": {"Vzz_1e21_V_per_m2": 10.3, "asymmetry": 0.85, "isotope": "35Cl", "quadrupole_coupling_size_MHz": 20.3, "highest_NQR_line_MHz": 11.3}}}, "ground_state": {"method": "r²SCAN+U+rVV10", "program": "dft", "energy_above_hull_meV_per_atom": 0, "magnetic_order": "ferromagnetic", "kind_of_order_is_decided_in_this_method": false}, "notes_on_the_results": {"notes": ["By Löwdin's projections, Cu's d orbitals hold 9.29 electrons, and dxy + dx²−y² − (dxz + dyz)/2 − dz² is −0.60, with z along the axis of Vzz. These counts move charge from anions to cations, so they compare only between sites with like neighbours, and to about 0.03 electron. A positive imbalance makes Vzz more positive, but uneven p orbitals, which aren't counted, often outweigh it.", "Where the asymmetry is near 1, Vzz's sign and axis say little.", "The remaining notes are on the crystal's structure and ground state.", "The magnetic order is undecided, since the lowest states are too close to rank with confidence.", "The gap depends on the order: in r²SCAN+U+rVV10 and on the same k-points, another state, with opposed spins and no net moment, has a gap that is 0.07 eV wider.", "The electrons with a U may settle in several states, and this is the lowest that a search found in this cell."]}, "run_times": {"this_property": ["r²SCAN+U+rVV10 single point with electric field gradients (18 atoms, 192 k-points, spin-polarised): 43 s on 16 vCPUs (AMD EPYC).", "r²SCAN+U+rVV10 single point (18 atoms, 192 k-points, spin-polarised): 52 s on 16 vCPUs (AMD EPYC).", "Together these used 25 vCPU-minutes."]}}